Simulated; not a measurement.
{"formula": "PbTiO3", "space_group": "P4mm", "property": "the band gap in LAK, TASK, mTASK or HLE17, semilocal stand-ins for a hybrid", "method": {"name": "a meta-GGA made for gaps, starting from the crystal as relaxed in r²SCAN", "program": "VASP 6.6.1", "settings": {"functional": "TASK"}, "run_in": "TASK", "in_general": "Each meta-GGA is self-consistent on the ground state's structure and magnetic order, without spin–orbit coupling. In our tests against measured gaps, mean errors for s–p semiconductors and wide-gap insulators were: TASK +0.1 and −0.5 eV, mTASK +0.4 and +0.5, LAK −0.2 and −2.4, HLE17 −0.3 and −1.7, and r²SCAN −0.6 and −2.5. All were low for oxides with empty d shells, and TASK averaged −0.7 in oxides and fluorides. VASP gives the levels, and our own scripts find the band edges. Any check in GPAW calls Libxc through a wrapper of our own for LAK and HLE17, and makes some of its PAW files afresh.", "caveats": ["With Tl, Pb or Bi, TASK's gaps lay 0.9 eV over the measured ones on average in our 15 tests, partly for want of spin–orbit coupling."]}, "notes": ["With Tl, Pb or Bi, TASK's gaps lay 0.9 eV over the measured ones on average in our 15 tests, partly for want of spin–orbit coupling."], "structure": {"cell": {"a": 3.842, "c": 4.486}, "sites": [["Pb", "1a", 0, 0, 0], ["Ti", "1b", 0.5, 0.5, 0.4515], ["O", "1b", 0.5, 0.5, 0.8397], ["O", "2c", 0.5, 0, 0.3486]], "relaxed_in": "r²SCAN", "starting_structure": "a measured one from the Crystallography Open Database"}, "values": {"band_gap_in_TASK_in_eV": 2.66, "excess_of_the_least_direct_gap_over_the_band_gap_in_TASK_in_eV": 0.98}, "notes_on_the_results": {"notes": ["Band gap in TASK, by VASP, on the structure that r²SCAN gave: 2.66 eV, indirect, from X to Z. The least direct gap is 3.65 eV, at a point near k = (0.05, 0.05, 0.5). Here k is in the reciprocal axes of the conventional cell.", "Band gap in r²SCAN itself, by our DFT code in the ground state: 2.15 eV, indirect, from X to Z."]}, "run_times": {"this_calculation": ["VASP, TASK ground state and band-edge search (5 atoms, 150 k-points): 64 s on 16 vCPUs (AMD EPYC)."]}}